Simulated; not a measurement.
{"formula": "Y2Pd4InSn", "space_group": "P-3m1", "property": "Mössbauer parameters", "of": {"nucleus": "119Sn"}, "method": {"name": "r²SCAN", "program": "dft", "known_error": "In our tests its isomer shifts missed 27 measured ones by 0.12 mm/s on average, and its splittings were typically a quarter off, and too large for tin(II)."}, "notes": ["The parameters are for atoms at rest. Velocities are for the γ ray of 23.87 keV. The splitting has the sign of eQVzz, for the excited level's tabulated quadrupole moment Q of −132 mb (Stone, IAEA, INDC(NDS)-0833, 2021).", "The isomer shift is against CaSnO₃ or SnO₂, from the density at the nucleus by a straight line that is fitted to the measured shifts of 27 sites. How well it ranks similar crystals hasn't been tested.", "Spin–orbit coupling is left out, which can move the gradients at and beside In and Sn. In our tests it moved some heavy elements' by next to nothing, and Bi's in Bi₂Se₃ by over half."], "structure": {"cell": {"a": 4.567, "c": 8.93}, "sites": [["Y", "2d", "1/3", "2/3", 0.2498], ["Pd", "2d", "1/3", "2/3", 0.5861], ["Pd", "2d", "1/3", "2/3", 0.9162], ["In", "1a", 0, 0, 0], ["Sn", "1b", 0, 0, 0.5]], "relaxed_in": "r²SCAN", "starting_structure": "a calculated one from the Open Quantum Materials Database"}, "values": {"sites": {"Sn": {"isomer_shift_mm_per_s": 1.64, "quadrupole_splitting_mm_per_s": -1.19, "Vzz_1e21_V_per_m2": 14.4, "asymmetry": 0, "Vzz_axis": "along c"}}}, "ground_state": {"method": "r²SCAN", "program": "dft", "energy_above_hull_meV_per_atom": 1, "magnetic_order": "none"}, "notes_on_the_results": {"notes": ["By Löwdin's projections, Sn's valence shell holds 1.36 s and 2.98 p electrons, of which the p orbital along the axis of Vzz holds 0.92 electrons, and the two across it 1.03 each on average. These counts move charge from anions to cations, so they compare only between sites with like neighbours, and to about 0.03 electron. In our tests an imbalance of under 0.2 electron followed the gradient poorly. In a few test crystals an s electron was worth about +3.6 mm/s of shift, and a p electron −0.4."]}, "run_times": {"this_property": ["r²SCAN single point with electric field gradients, 2 runs (8 atoms): 13 s (1,344 k-points) and 17 s (2,916 k-points) on 16 vCPUs (AMD EPYC).", "r²SCAN single point (8 atoms, 726 k-points): 25 s on 4 vCPUs (AMD EPYC).", "Together these used 9.7 vCPU-minutes."]}}